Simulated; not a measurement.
{"formula": "BaCuBi2", "space_group": "Cmcm", "property": "plasma frequency and Fermi velocity", "method": {"name": "r²SCAN+rVV10", "program": "The DFT code and BoltzTraP2 26.3.1", "known_error": "In our tests on 28 metals, its plasma frequencies missed the measured ones by 13% in the median and were mostly too high, most of all in the magnets Fe and FeSn, at 1.7 and 2.6 times the measured."}, "notes": ["BoltzTraP2 interpolated the bands from 390 irreducible k-points. The sums over the Fermi surface are at 300 K, without spin–orbit coupling. The plasma frequency is Drude's, unscreened. All electrons are taken to have one mean free path λ, which isn't calculated. Correlations that make electrons heavier are left out."], "structure": {"cell": {"a": 4.882, "b": 18.833, "c": 5.2}, "sites": [["Ba", "4c", 0, 0.1051, 0.25], ["Cu", "4c", 0, 0.3148, 0.25], ["Bi", "4c", 0, 0.4574, 0.25], ["Bi", "4c", 0, 0.7479, 0.25]], "relaxed_in": "r²SCAN+rVV10", "starting_structure": "a calculated one from the Alexandria database"}, "values": {"plasma_frequency_eV": 4.54, "rms_fermi_velocity_1e5_m_per_s": 8.41, "resistivity_times_mean_free_path_1e-16_ohm_m2": 21.7, "lowest_plasma_frequency_eV": 1.6, "highest_plasma_frequency_eV": 6.13, "resistivity_times_mean_free_path_along_best_axis_1e-16_ohm_m2": 12.5, "resistivity_times_mean_free_path_along_worst_axis_1e-16_ohm_m2": 114}, "ground_state": {"method": "r²SCAN+rVV10", "program": "dft", "energy_above_hull_meV_per_atom": 73, "magnetic_order": "none"}, "notes_on_the_results": {"notes": ["The plasma frequency is 6.13 eV along c, 4.67 along a and 1.60 along b, with a root mean square of 4.54. On their own k-mesh, these sums have 0.33 states per eV and atom at the Fermi level.", "The resistivity times λ is 12.5 × 10⁻¹⁶ Ω m² along c, 20.1 along a and 114 along b, with a harmonic mean of 21.7."]}, "run_times": {"this_property": ["r²SCAN+rVV10 single point with band energies, 5 runs (8 atoms, 216 k-points): from 9 s (bands at 170 k-points) to 18 s (bands at 320 k-points) on 16 vCPUs (AMD EPYC), summing to 66 s.", "BoltzTraP2, band interpolation and Boltzmann transport, 3 runs (8 atoms): from 5 s (5 bands, 68 irreducible k-points) to 6 s (6 bands, 390 irreducible k-points) on 4 vCPUs (AMD EPYC), summing to 17 s.", "Together these used 19 vCPU-minutes."]}}